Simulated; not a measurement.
{"formula": "Ta2Nb3Mo2", "space_group": "R-3m", "property": "orbital make-up of the electronic states", "method": {"name": "r²SCAN, with Löwdin's projections of the states", "program": "our DFT code", "known_error": "In our tests on 61 crystals, our DFT code and VASP agreed within 0.05 eV on a centre and 1 point on a share nine times in ten, but another choice of orbitals often changes a share by 10 to 60% of itself, and typically moves a centre by 0.1 eV, or by 0.3 for an early metal's d and 0.7 for a metal's p."}, "notes": ["Our DFT code projects the states on free atoms' orbitals, made orthogonal by Löwdin's method, and our own script averages over energy, so counts and shares are approximate.", "A shell's centre is the mean energy of the middle 80% of its filled states, over all its element's atoms, and its marks are the means around their 10% and 90% points. Its count includes its share of the bonds, so a formally empty shell has one too.", "Energies are from the Fermi level, and states are counted down to −17 eV. A shell may have gaps between its marks, so its centre is a mean and needn't be a level. Weight in a distant band can pull a mark far out, and the centre too.", "Densities of states are of both spins, and are converged to about 5%, except beside narrow peaks and in dips. Those at the Fermi level are averaged over about 0.1 eV, so beside a steep edge they take in its tail.", "The rest of the states lies in shells that aren't named, such as most elements' outer s, or in no orbital, as between the atoms. Most metals' empty p shells aren't projected on, so their neighbours' counts and shares take in part of that weight.", "These states are calculated without spin–orbit coupling, which would split Ta 5d."], "values": {"filled_shells": {"Ta 5d": {"electrons_per_atom": 3.9, "centre_eV": -1.89, "lower_mark_eV": -3.6, "upper_mark_eV": -0.4}, "Nb 4d": {"electrons_per_atom": 4.2, "centre_eV": -1.85, "lower_mark_eV": -3.7, "upper_mark_eV": -0.4}, "Mo 4d": {"electrons_per_atom": 5.3, "centre_eV": -1.92, "lower_mark_eV": -3.6, "upper_mark_eV": -0.5}}, "states_at_the_fermi_level_per_eV_per_atom": 0.94, "mean_states_per_eV_per_atom_in_ranges_from_the_fermi_level": {"−1.5 to 0 eV": 1.31, "−0.3 to 0 eV": 1.08, "0 to 0.3 eV": 0.76, "0 to 1.5 eV": 0.51}, "shares_at_the_fermi_level_percent": {"Nb 4d": 42, "Ta 5d": 23, "Mo 4d": 21, "the rest": 14}, "states_at_the_fermi_level_per_eV_per_atom_of_its_element": {"Ta 5d": 0.75, "Nb 4d": 0.91, "Mo 4d": 0.71}}, "structure": {"cell": {"a": 4.61, "c": 19.657}, "sites": [["Ta", "6c", 0, 0, 0.4247], ["Nb", "3a", 0, 0, 0], ["Nb", "6c", 0, 0, 0.147], ["Mo", "6c", 0, 0, 0.2854]], "relaxed_in": "r²SCAN", "starting_structure": "a calculated one from the Alexandria database"}, "ground_state": {"method": "r²SCAN", "program": "our DFT code", "energy_above_hull_meV_per_atom": 11, "magnetic_order": "none"}, "notes_on_the_results": {"notes": ["Within 1.5 eV of the Fermi level the density of states, per eV and atom and averaged over about 0.1 eV, is highest (1.73) at −0.65 eV. It stays above half of that from −2.12 to +0.08 eV, which reaches beyond those 1.5 eV. Within 1.5 eV of the Fermi level it is lowest (0.40) at +0.95 eV."]}, "run_times": {"this_property": ["Our DFT code, r²SCAN single point with density of states (7 atoms, 9×9×9 k-mesh, 17×17×17 k-mesh for the density of states): 21 s on 16 vCPUs (AMD EPYC)."]}}